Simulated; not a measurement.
{"formula": "YFeAl", "space_group": "Amm2", "property": "magnetocrystalline anisotropy and orbital moments", "method": {"name": "r²SCAN with spin–orbit coupling, in the projected form, by second variation, summed by tetrahedra, without the spins' canting", "program": "dft", "known_error": "On 20 ferromagnetic metals in our tests, given their measured structures and orders, it had the measured easy direction for 16 and the anisotropy constant within a factor of two for 10, but another order can reverse its sign. r²SCAN has no unique form for spins that can tilt. On 60 random magnets with small cells, in the DFT code but with smearing, older PAW data and coarser k-meshes, the spin–orbit part in its multicollinear form, which we trust less, differed from the projected form's by a median of 21%, and had the other sign for 6."}, "notes": ["In the calculated order, spins are parallel out to 2.89 Å, and opposed in all of the Fe2–Fe3 pairs at 4.67 Å and in none of the Fe1–Fe3 pairs at 4.69 Å. An element's sites are numbered as they come in the structure. The real crystal's pattern can be another.", "The anisotropy is for 0 K, and includes the dipolar energy. We haven't tested the orbital moments against measurements.", "The remaining notes are on the crystal's structure and ground state.", "r²SCAN puts the magnetic metals Cr, Fe and Co too low in energy beside many of their compounds, so one that has been made can seem unstable, most of all where that element is among its competing phases.", "r²SCAN can give a metal moments that are too large, or that the real one lacks, and can choose the wrong order."], "caution": "Some of these results are doubtful; see the notes after them.", "structure": {"cell": {"a": 8.786, "b": 5.437, "c": 9.329}, "sites": [["Y", "4c", 0.1769, 0, 0], ["Y", "4c", 0.3054, 0, 0.3349], ["Fe", "2a", 0, 0, 0.4947], ["Fe", "2b", 0.5, 0, 0.8303], ["Fe", "4d", 0, 0.2341, 0.2592], ["Al", "4c", 0.2384, 0, 0.6717], ["Al", "4e", 0.5, 0.2459, 0.0798]], "relaxed_in": "r²SCAN", "starting_structure": "a calculated one from the Alexandria database"}, "values": {"anisotropy_constant_MJ_per_m3": 0.01, "anisotropy_energy_meV_per_magnetic_atom": 0.0036, "easy_axis": "b", "hard_axis": "c", "direction_is_clear_of_the_k_point_error": false, "spin_magnetisation_T": 0.14, "orbital_moments_μB": {"spins along b": {"Y1": -0.003, "Y2": -0.004, "Fe1": 0.053, "Fe2": 0.072, "Fe3": 0.054, "Al2": -0.001}, "spins along a": {"Y1": -0.006, "Y2": 0.002, "Fe1": 0.057, "Fe2": 0.072, "Fe3": 0.056, "Al2": -0.002}}}, "measured": ["Measured on YFeAl (MgZn2 type, P63/mmc): saturation moment per atom 0.033 μB."], "ground_state": {"method": "r²SCAN", "program": "dft", "energy_above_hull_meV_per_atom": 50, "magnetic_order": "ferrimagnetic"}, "notes_on_the_results": {"notes": ["Spin–orbit coupling is added to the collinear state by second variation. In r²SCAN the spin moments within atomic spheres are Y1 −0.31, Y2 −0.14, Fe1 2.65, Fe2 −2.85, Fe3 2.63, Al1 −0.03 μB. The magnetic atoms are taken to be those of Fe1, Fe2 and Fe3.", "The easiest direction comes out as b. Spins along a cost 0.0036 meV per magnetic atom more, and along c, the hardest, 0.0440. The barrier between the first two is K = 0.0103 MJ/m³, to within about 0.0395 from the k-points and how they are summed. K is too near its error, so which direction is easier isn't settled.", "In meV per magnetic atom, the energy along a less that along b is made of −0.062 from spin–orbit coupling in second variation with smearing, +0.005 from removing the smearing and +0.061 from the dipolar fields between the atoms (without a sample's shape). Half the change in each element's spin–orbit energy is Y +0.056, Fe −0.118, Al +0.000. That splits what two elements cause together equally between them, and would add up to the first part if second order were exact.", "Orbital moments are means over a site's atoms, projected on orthogonalised (Löwdin) atomic orbitals, in second variation, and positive where parallel to the atom's spin.", "The anisotropy field 2|K|/M would be 0.183 T and the hardness 0.80, but no field, magnetic hardness or energy product is given as a value, since K's sign isn't settled.", "The dipolar part is summed over the spin density of the run without spin–orbit coupling. It leaves out each atom's field on itself, taking an atom to be all the points that lie nearest to it. With touching spheres as the atoms, it would be +0.060 meV per magnetic atom, in place of +0.061.", "In its projected form, r²SCAN sees the spin density only along the direction that is being tested, so a tilt of the spins away from that direction has no exchange field. Symmetry lets the spins cant when they lie along some of these directions. The projected form leaves out the energy of that canting, which can exceed the whole anisotropy, and reverse its sign.", "The finest k-mesh has 1,440 points. The directions' energies are summed on it by tetrahedra, which have no smearing but converge more slowly with the k-mesh. The density, the spin and orbital moments and the elements' shares have a Gaussian smearing of 0.1 eV. The PAW data and the cutoff, of 561 eV, are the defaults of the DFT code.", "The remaining notes are on the crystal's structure and ground state.", "Another structure of this formula, one from the Materials Project in space group Amm2 too but with its atoms arranged differently, lies 18 meV per atom below the crystal."]}, "run_times": {"this_property": ["r²SCAN single point (12 atoms, 180 k-points, spin-polarised): 54 s on 4 vCPUs (Intel Xeon).", "NumPy and SciPy, dipolar sum over the spin density: 7 s on 4 vCPUs (Intel Xeon).", "r²SCAN single point with force-theorem magnetic anisotropy, continued from the converged state (12 atoms, 180 k-points, 1,440-point k-mesh for the non-self-consistent bands, spin-polarised): 6.7 min on 4 vCPUs (Intel Xeon).", "Together these used 31 vCPU-minutes."]}}